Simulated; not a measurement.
{"formula": "SmCrGe3", "space_group": "P6_3/mmc", "property": "phonon-limited electrical resistivity", "method": {"name": "An attempt at harmonic phonons and their coupling to each spin's electrons by linear response in PBEsol, without spin–orbit coupling, and then at the Boltzmann equation with the spins held as they came out, whose result our own script scales to the converged plasma energies", "program": "our DFT code"}, "notes": ["Magnons and disorder of the spins are left out. They add to the resistivity and mix the two spins' currents, the more so the nearer the ordering temperature is, which isn't calculated here. The 4f electrons of Sm are held in the core, so their moments neither scatter the carriers here nor count in telling which spin is the majority.", "These numbers are for spins that are held in order, which can itself make directions differ. If the real crystal orders only below 300 K, or not at all, then at 300 K its current isn't polarised, and any disordered moments may scatter more than the phonons do.", "It's in PBEsol since we don't run r²SCAN's linear response on magnets.", "The remaining notes are on the crystal's structure and ground state.", "Sm is calculated as trivalent, with its 4f electrons held in the core, so their moment and levels are left out. Its PAW file is pslibrary's, regenerated with an added f projector that was set by agreement with VASP.", "r²SCAN puts the magnetic metals Cr, Fe and Co too low in energy beside many of their compounds, so one that has been made can seem unstable, most of all where that element is among its competing phases.", "r²SCAN can give a metal moments that are too large, or that the real one lacks, and can choose the wrong order."], "caution": "Some of these results are doubtful; see the notes after them.", "structure": {"cell": {"a": 6.114, "c": 5.832}, "sites": [["Sm", "2c", "1/3", "2/3", 0.25], ["Cr", "2a", 0, 0, 0], ["Ge", "6h", 0.8045, 0.609, 0.25]], "relaxed_in": "r²SCAN", "starting_structure": "a calculated one from the Materials Project"}, "values": {"resistivity_300K_microohm_cm": null}, "ground_state": {"method": "r²SCAN", "program": "our DFT code", "energy_above_hull_meV_per_atom": 60, "magnetic_order_without_4f_moments": "antiferromagnetic"}, "notes_on_the_results": {"notes": ["No value is given. PBEsol loses or turns 47% of its moments, so the response would be of another state than the ground state's. Either state may be the real one.", "The run's numbers follow all the same. They may be far off.", "Our DFT code relaxed the crystal again in PBEsol, starting from the ground state's magnetic order, where its volume is 6.0% smaller and its cell's proportions change by 4%. The moments within its atoms' spheres are 48% below the ground state's. Linear response gave its harmonic phonons and their coupling to each spin's electrons, on a mesh that stands for a supercell 11 Å wide.", "With the spins held as they came out, the Boltzmann equation gives a perfect crystal 111 μΩ cm from phonons at 300 K, as the inverse of its mean conductivity. It is 105 in the plane of a and b, and 124 along c. The mean free path, weighted by the current, is 3.93 nm.", "Carriers, in PBEsol: those of each spin have a plasma energy of 1.57 eV and 0.27 states per eV per atom, with λ = 0.60 and λ_tr = 0.56. λ_tr counts each collision by how much it turns the current.", "The two spins conduct alike along every direction, so the current isn't polarised.", "By Drude's formula, the resistivity is scaled from the plasma energies on the Fermi surface's mesh to the converged ones. On half as many points along each axis of that mesh, it differs by up to 11%. For any spin that carries much of the current, the full mesh's density of states is within 3% of the converged one. The phonons' own mesh wasn't refined. At q = (0, 0, 0.25) and q = (0.5, 0, 0.25) in the reciprocal axes of the cell that is given, where a distortion would double the magnetic cell, the phonons are merely interpolated, so an instability there could be missed."], "on_the_method": {"known_error": "It leaves out magnons and disorder of the spins, and in our tests it gave 0.24 to 0.79 times the measured resistivities of seven magnets that are ordered at 300 K, and Fe's current a polarisation of 21%, against 77% measured in a film (arXiv:2412.20531), but no crystal in those tests has 4f moments. Those runs had passed the checks that this one failed."}}, "run_times": {"this_property": ["Our DFT code, PBEsol single point (20 atoms, 32 k-points, spin-polarised): 15 s on 4 vCPUs (AMD EPYC).", "Our DFT code, PBEsol single point (20 atoms, 320 k-points, spin-polarised): 17 s on 16 vCPUs (AMD EPYC).", "Our DFT code, PBEsol relaxation (20 atoms, 144 k-points, spin-polarised, 5 steps): 87 s on 16 vCPUs (Intel Xeon).", "Our DFT code, PBEsol DFPT electron–phonon coupling with its ground state and Boltzmann resistivity (20 atoms, 108 k-points, 4-point q-mesh, 2,048-point fine k- and q-mesh, spin-polarised): 80 min on 60 vCPUs (AMD EPYC).", "Together these used 80 vCPU-hours."]}}